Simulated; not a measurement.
{"formula": "CrFeB2", "space_group": "Amm2", "property": "relaxed structure and formation energy", "method": {"name": "r²SCAN", "program": "dft", "known_error": "On magnetic metals in our tests, it missed measured formation enthalpies by 0.08 eV per atom and volumes by 2% on average. Its competing phases and elements may have used any of our builds. Put on one zero, their energies agreed within 0.13 meV per atom in nine of ten, but about one magnetic run in fifty ended in another state."}, "notes": ["A learned potential took the relaxation's first steps, and DFT finished it. No distortion of lower symmetry was looked for, except any that an order of spins or orbitals brings, so the crystal may be unstable against one.", "The hull is built from a list of measured and predicted phases of these elements, in the same method. Most of those were relaxed by a learned potential and then loosely by DFT, which in a few left the potential's cell as it was.", "In our tests the cohesive energies of 22 transition metals missed by 0.4 eV per atom on average, and a compound carries its elements' errors in proportion.", "The states at the Fermi level are averaged over about 0.1 eV.", "A label such as B1 counts that element's sites, in the structure's order.", "The formation energy is relative to antiferromagnetic bcc Cr, ferromagnetic bcc Fe and α-rhombohedral B.", "r²SCAN puts the magnetic metals Cr, Fe and Co too low in energy beside many of their compounds, so one that has been made can seem unstable, most of all where that element is among its competing phases. In our tests, the formation energies of CoSb, Co₂P, Zr₂Co, HfCo₂, FeGe, FeSi and Cr₃Si lay about 0.1 to 0.2 eV per atom above measured ones, but those of Pt's alloys with Cr or Fe (CrPt₃, FePt, FePt₃ and Fe₃Pt) lay about as far below.", "r²SCAN can give a metal moments that are too large, or that the real one lacks, and can choose the wrong order."], "structure": {"cell": {"a": 2.948, "b": 2.923, "c": 7.63}, "sites": [["Cr", "2a", 0, 0, 0], ["Fe", "2b", 0.5, 0, 0.2864], ["B", "2a", 0, 0, 0.711], ["B", "2b", 0.5, 0, 0.5752]], "relaxed_in": "r²SCAN", "before_relaxation": {"source": "a calculated one from the Alexandria database", "space_group": "Amm2", "cell": {"a": 2.932, "b": 2.939, "c": 7.675}, "sites": [["Cr", "2a", 0, 0, 0], ["Fe", "2b", 0.5, 0, 0.2853], ["B", "2a", 0, 0, 0.71], ["B", "2b", 0.5, 0, 0.5747]]}}, "values": {"formation_energy_eV_per_atom": -0.347, "energy_above_hull_meV_per_atom": 0, "cohesive_energy_eV_per_atom": 5.48, "band_gap_eV": 0.0, "states_at_fermi_level_per_eV_per_atom": 0.33, "unenhanced_sommerfeld_coefficient_mJ_per_K2_per_mol_of_atoms": 0.77, "density_g_per_cm3": 6.54, "volume_Å3_per_atom": 8.22, "magnetic_order": "ferromagnetic", "kind_of_order_is_decided_in_this_method": true, "net_moment_μB_per_formula_unit": 2.81, "dimensions_of_bonding": 3, "is_polar": true, "nearest_neighbours_Å": {"B–B": 1.8, "Cr–B": 2.15, "Fe–B": 2.15}, "neighbours": {"Cr": "7 B (4 at 2.15, 2 at 2.17 and 1 at 2.21 Å), 6 Fe at 2.64 Å and 4 Cr (2 at 2.92 and 2 at 2.95 Å)", "Fe": "7 B (4 at 2.15, 2 at 2.18 and 1 at 2.20 Å), 6 Cr at 2.64 Å and 4 Fe (2 at 2.92 and 2 at 2.95 Å)", "B1": "2 B at 1.80 Å (110° apart), 4 Fe at 2.15 Å and 3 Cr (2 at 2.17 and 1 at 2.21 Å)", "B2": "2 B at 1.80 Å (110° apart), 4 Cr at 2.15 Å and 3 Fe (2 at 2.18 and 1 at 2.20 Å)"}, "lowest_mixture_of_other_formulas": [{"formula": "CrB", "space_group": "I4_1/amd", "share_of_atoms": 0.5, "formation_energy_eV_per_atom": -0.424, "structure_is_from": "the Materials Project"}, {"formula": "FeB", "space_group": "Cmcm", "share_of_atoms": 0.5, "formation_energy_eV_per_atom": -0.265, "structure_is_from": "the Materials Project"}], "energy_above_that_mixture_meV_per_atom": -3}, "notes_on_the_results": {"notes": ["Another structure of this formula, one from the Materials Project in space group Pmc2_1, lies 13 meV per atom above the crystal.", "The relaxed crystal is itself among the listed phases, one from Alexandria."]}, "run_times": {"relaxation_and_ground_state": ["The learned potential PET-OMat, first guess at the structure, which DFT may not use (4 atoms): 10 s on 4 vCPUs (AMD EPYC).", "r²SCAN single point, 13 runs: from 9 s (4 atoms, 256 k-points, spin-polarised) to 20 s (8 atoms, 720 k-points, spin-polarised, light settings) on 4 vCPUs (AMD EPYC), summing to 3.2 min.", "r²SCAN single point, 9 runs (spin-polarised): from 9 s to 30 s (both of those: 8 atoms, 768 k-points, light settings) on 16 vCPUs (AMD EPYC), summing to 2.1 min.", "r²SCAN relaxation, 7 runs (spin-polarised): from 8 s (8 atoms, 616 k-points, 5 steps) to 35 s (4 atoms, 6,318 k-points, 6 steps) on 16 vCPUs (AMD EPYC), summing to 2.0 min.", "r²SCAN single point with band energies (4 atoms, 6,318 k-points, bands at 1,002 k-points, spin-polarised): 22 s on 16 vCPUs (AMD EPYC).", "Together these used 85 vCPU-minutes."]}}